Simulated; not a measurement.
{"formula": "MgAl2O4", "space_group": "Pnma", "property": "relaxed structure and formation energy", "method": {"name": "r²SCAN", "program": "dft", "known_error": "On oxides and halides in our tests, it missed measured formation enthalpies by 0.07 eV per atom and volumes by 1% on average. Its competing phases and elements may have used one too. Put on one zero, their energies agreed within 0.13 meV per atom in nine of ten, but about one magnetic run in fifty ended in another state."}, "notes": ["A learned potential took the relaxation's first steps, and DFT finished it. No distortion of lower symmetry was looked for, except any that an order of spins or orbitals brings, so the crystal may be unstable against one.", "The hull is built from a list of measured and predicted phases of these elements, in the same method. Most of those were relaxed by a learned potential and then loosely by DFT, which in a few left the potential's cell as it was.", "A label such as Al1 counts that element's sites, in the structure's order.", "The measured crystal that matches it was made under high pressure, and may be only metastable at normal pressure.", "The formation energy is relative to hcp Mg, fcc Al and O₂ molecules.", "A real form can lie above another if it is made at high pressure or temperature. DFT can also misrank two forms, as r²SCAN puts rutile above anatase, and hcp Co above bcc.", "The gap in r²SCAN is typically 20 to 30% too narrow, by our tests."], "values": {"formation_energy_eV_per_atom": -3.164, "energy_above_hull_meV_per_atom": 90, "cohesive_energy_eV_per_atom": 6.06, "band_gap_eV": 6.24, "gap_is_direct": true, "least_direct_gap_eV": 6.24, "density_g_per_cm3": 3.95, "volume_Å3_per_atom": 8.55, "magnetic_order": "none", "dimensions_of_bonding": 3, "is_polar": false, "nearest_neighbours_Å": {"Al–O": 1.84, "Mg–O": 2.15}, "neighbours": {"Mg": "8 O at 2.15 to 2.52 Å", "Al1 and Al2": "6 O at 1.84 to 1.95 Å [AlO₆ octahedron, angles 82 to 100°]", "O1, O2 and O3": "3 Al at 1.88 to 1.95 Å and 2 Mg at 2.15 to 2.29 Å", "O4": "3 Al (2 at 1.84 and 1 at 1.85 Å) and 2 Mg at 2.30 and 2.52 Å"}, "shortest_distances_of_other_pairs_Å": {"Mg–Al": 2.74, "Mg–Mg": 2.78, "Al–Al": 2.78}, "lowest_mixture_of_other_formulas": [{"formula": "Mg3Al14O24", "space_group": "Cm", "share_of_atoms": 0.837, "formation_energy_eV_per_atom": -3.26, "structure_is_from": "the Materials Project"}, {"formula": "MgO", "space_group": "Fm-3m", "share_of_atoms": 0.163, "formation_energy_eV_per_atom": -2.973, "structure_is_from": "the Materials Project"}], "energy_above_that_mixture_meV_per_atom": 49}, "measured": ["Measured at an unlisted temperature: a = 8.647 Å, b = 2.790 Å and c = 9.950 Å (Kojitani et al., American Mineralogist, 2007; COD 9010260). That crystal was made under high pressure. The relaxed volume is 0.2% smaller. In the measured cell, the relaxed fractional coordinates put every atom within 0.04 Å of its measured place.", "Measured on MgAl2O4 (Fd-3m): cohesive energy 6.101 eV per atom.", "Measured on MgAl2O4 (Fd-3m): density 3.58 g/cm³ (293 K).", "Measured on MgAl2O4 (spinel, Fd-3m): density 3.58 g/cm³ (transparent ceramic).", "Measured on MgAl2O4 (spinel, Fd-3m): density 3.578 g/cm³ (71.7 wt% Al2O3).", "Measured on MgAl2O4 (spinel, Fd-3m): formation enthalpy -549.5 kcal/mol (298.15 K, activity-corrected Al-Mg melt equilibrium).", "Measured on MgAl2O4 (Fd-3m): formation enthalpy -2299 kJ/mol (298 K, NIST-JANAF thermochemical tables).", "Measured on MgAl2O4 (spinel, Fd-3m): formation enthalpy -2300.3 kJ/mol (298 K).", "Measured on MgAl2O4 (Fd-3m): volume 9.87 Å³/atom (diffraction).", "Measured on MgAl2O4 (Fd-3m): volume 9.45 Å³/atom (diffraction)."], "structure": {"cell": {"a": 8.661, "b": 2.784, "c": 9.932}, "sites": [["Mg", "4c", 0.2451, 0.25, 0.1524], ["Al", "4c", 0.0585, 0.25, 0.3834], ["Al", "4c", 0.0868, 0.25, 0.8967], ["O", "4c", 0.0883, 0.25, 0.5706], ["O", "4c", 0.2992, 0.25, 0.8315], ["O", "4c", 0.3799, 0.25, 0.5292], ["O", "4c", 0.4638, 0.25, 0.2838]], "relaxed_in": "r²SCAN", "before_relaxation": {"source": "a measured one from the Crystallography Open Database", "space_group": "Pnma", "cell": {"a": 8.647, "b": 2.79, "c": 9.95}, "sites": [["Mg", "4c", 0.2424, 0.25, 0.1497], ["Al", "4c", 0.0612, 0.25, 0.3854], ["Al", "4c", 0.0841, 0.25, 0.8964], ["O", "4c", 0.0911, 0.25, 0.5709], ["O", "4c", 0.2995, 0.25, 0.8344], ["O", "4c", 0.3799, 0.25, 0.5279], ["O", "4c", 0.4643, 0.25, 0.285]]}}, "notes_on_the_results": {"notes": ["Through its 8 O, Mg shares faces with 2 Mg and 2 Al, edges with 5 Al, and corners with 2 Mg and 8 Al. Through its 6 O, Al1 shares faces with 2 Mg, edges with 4 Al, and corners with 6 Mg and 4 Al (Al–O–Al 121 to 131°). Through its 6 O, Al2 shares edges with 5 Mg and 4 Al, and corners with 2 Mg and 4 Al (Al–O–Al 121 to 131°).", "The crystal lies 90 meV per atom above another structure of this formula, a measured one (COD 9005807) in space group Fd-3m. That structure has a formation energy of −3.254 eV per atom and 9.4 Å³ per atom, and is listed with 14 atoms in its primitive cell. On its own mesh of k-points, that structure's gap is 6.2 eV in r²SCAN.", "The relaxed crystal is itself among the listed phases, one from the Materials Project, and the Materials Project or the COD lists a sample in its space group.", "No moments survive from a start with parallel spins.", "The band gap is direct, at Γ."]}, "run_times": {"relaxation_and_ground_state": ["The learned potential PET-MAD, first guess at the structure, which DFT may not use (28 atoms): 16 s on 4 vCPUs (AMD EPYC).", "r²SCAN single point (28 atoms, 40 k-points, spin-polarised): 15 s on 4 vCPUs (AMD EPYC).", "r²SCAN single point (28 atoms, 162 k-points): 8 s on 16 vCPUs (AMD EPYC).", "r²SCAN relaxation (28 atoms, 40 k-points, 5 steps): 8 s on 16 vCPUs (AMD EPYC).", "r²SCAN single point with band energies (28 atoms, 40 k-points, bands at 74 k-points): 11 s on 16 vCPUs (AMD EPYC).", "r²SCAN single point with band energies (28 atoms, 40 k-points, bands at 4 k-points): 9 s on 4 vCPUs (AMD EPYC).", "Together these used 9.9 vCPU-minutes."]}}